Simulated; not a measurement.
{"formula": "SrLaCoO4", "space_group": "I4mm", "property": "lattice thermal conductivity", "of": {"temperature_K": 300}, "method": {"name": "the phonons' Boltzmann equation with three-phonon, four-phonon and isotope scattering, and wave-like tunnelling between branches, on forces from r²SCAN+U", "program": "The DFT code, phono3py 4.13 and FourPhonon 1.3, with our own scripts for the force constants", "known_error": "In our test of r²SCAN near 300 K on 44 crystals that are bonded in three dimensions, it lay typically 13% above single crystals' measured values and 50% above polycrystals', and one in ten was off by a factor of 2."}, "notes": ["The crystal is taken as perfectly ordered, and any mixing of its elements on one kind of site, as in a solid solution, would usually lower the conductivity, and greatly if their masses differ widely.", "The conductivity is a mean over directions, for the perfect lattice as it is at 0 K, whether or not that survives to this temperature.", "The force constants were fitted to the forces in 148 randomly displaced supercells, with Born charges found by perturbation theory with r²SCAN+U.", "The strongest bonds set the cubic forces' share, which says little of a loosely held atom.", "The carriers' medians are weighted by the heat that each mode carries, and that of the free path needn't be the product of the other two. These medians follow whichever modes still carry the heat, so more scattering can raise them.", "Branches are counted from the lowest at each wavevector.", "The phonons' mesh has 1,690 wavevectors, and a listed mode's share of the heat is that of all its equivalent wavevectors together. The modes nearest Γ also stand for the longer waves that the mesh misses, so their shares, and those of the lowest frequencies, depend on the mesh.", "Tunnelling between branches is in the conductivity, and is left out of the shares of the heat and of the medians.", "An element's sites are numbered in the order in which the structure lists them.", "Wavevectors q are in the reciprocal axes of the conventional cell.", "The remaining notes are on the crystal's structure and ground state.", "In a compound of low-spin Fe, Co or Ni without moments, the gap in r²SCAN+U can be too wide as well as too narrow."], "structure": {"cell": {"a": 3.801, "c": 12.308}, "sites": [["Sr", "2a", 0, 0, 0], ["La", "2a", 0, 0, 0.2797], ["Co", "2a", 0, 0, 0.6352], ["O", "2a", 0, 0, 0.4755], ["O", "2a", 0, 0, 0.7988], ["O", "4b", 0, 0.5, 0.1455]], "relaxed_in": "r²SCAN+U (U = 2.3 eV on Co)", "starting_structure": "a calculated one from the Materials Project"}, "values": {"conductivity_W_per_m_K": 7.3, "conductivity_by_axis_W_per_m_K": {"a": 7.7, "b": 7.7, "c": 6.5}, "isotopically_pure_conductivity_W_per_m_K": 7.3, "conductivity_in_100_nm_grains_W_per_m_K": 4.8, "conductivity_by_axis_within_one_100_nm_grain_W_per_m_K": {"a": 5.2, "b": 5.2, "c": 4.0}, "frequency_below_which_heat_is_carried_in_100_nm_grains_cm-1": {"50%": 99, "90%": 299}, "percent_of_heat_by_the_lowest_three_branches_in_100_nm_grains": 59, "lattice_thermal_diffusivity_mm2_per_s": 2.8, "isochoric_heat_capacity_MJ_per_m3_K": 2.66, "heat_carriers": {"median_free_path_nm": 44, "median_speed_km_per_s": 3.4, "median_lifetime_ps": 9.9, "percent_of_heat_capacity_that_carries_half_the_heat": 0.77}, "frequency_below_which_heat_is_carried_cm-1": {"50%": 68, "90%": 247}, "percent_of_heat_by_frequency_cm-1": {"0 to 50": 31, "50 to 100": 36, "100 to 150": 12, "150 to 200": 6, "200 to 250": 4, "250 to 300": 3, "300 to 350": 1, "350 to 400": 2, "over 400": 4}, "percent_of_heat_by_branch": {"1": 21, "2": 26, "3": 26, "4": 2, "5": 9, "6": 1, "7 to 21": 15}, "modes_that_carry_the_most_heat": [{"branch": 3, "at": "q = (1/13, 0, 1/5)", "equivalent_wavevectors": 8, "frequency_cm-1": 57, "speed_km_per_s": 6.5, "lifetime_ps": 28, "percent_of_heat": 5.7}, {"branch": 3, "at": "q = (1/13, 0, 0)", "equivalent_wavevectors": 4, "frequency_cm-1": 46, "speed_km_per_s": 6.7, "lifetime_ps": 39, "percent_of_heat": 5.5}, {"branch": 1, "at": "q = (1/13, 0, 1/5)", "equivalent_wavevectors": 8, "frequency_cm-1": 30, "speed_km_per_s": 3.4, "lifetime_ps": 44, "percent_of_heat": 2.5}, {"branch": 3, "at": "q = (1/13, 1/13, 1/5)", "equivalent_wavevectors": 8, "frequency_cm-1": 69, "speed_km_per_s": 5.9, "lifetime_ps": 15, "percent_of_heat": 2.4}, {"branch": 3, "at": "q = (0, 0, 1/5)", "equivalent_wavevectors": 2, "frequency_cm-1": 37, "speed_km_per_s": 6.8, "lifetime_ps": 45, "percent_of_heat": 2.4}, {"branch": 1, "at": "q = (1/13, 0, 0)", "equivalent_wavevectors": 4, "frequency_cm-1": 23, "speed_km_per_s": 3.5, "lifetime_ps": 61, "percent_of_heat": 2.3}, {"branch": 2, "at": "q = (1/13, 1/13, 1/5)", "equivalent_wavevectors": 8, "frequency_cm-1": 45, "speed_km_per_s": 4.0, "lifetime_ps": 31, "percent_of_heat": 2.2}, {"branch": 2, "at": "q = (1/13, 0, 0)", "equivalent_wavevectors": 4, "frequency_cm-1": 24, "speed_km_per_s": 3.4, "lifetime_ps": 59, "percent_of_heat": 2.2}], "heat_capacity_weighted_anharmonic_linewidth_percent_of_frequency": 2.3, "cubic_forces_at_classical_thermal_displacements_percent_of_harmonic": 14, "four_phonon_percent_of_heat_carrying_phonons_scattering": 6, "tunnelling_percent_of_conductivity": 4}, "ground_state": {"method": "r²SCAN+U", "program": "dft", "energy_above_hull_meV_per_atom": 6, "magnetic_order": "none"}, "notes_on_the_results": {"notes": ["The conductivity would be 6% higher without four-phonon scattering, and unchanged in the relaxation-time approximation.", "Our own correction for the longest sound waves, which phono3py's mesh samples poorly, gives 13% of the conductivity.", "The grains' walls are taken to scatter every phonon. The conductivity in grains includes 0.32 W/(m K) of tunnelling, which was calculated again with the walls' scattering added to the modes' widths. The values by axis within one grain include tunnelling.", "Tunnelling isn't calculated again for the mean values without four-phonon scattering and with one isotope of each element, but is held at 0.32 W/(m K).", "By the fitted force constants, the lowest optical mode at Γ is 119 cm⁻¹, moving the atoms mostly perpendicular to c, with 50% of its kinetic energy on La and 46% on Sr; and the lowest mode of the waves that double the cell, at the zone-boundary point q = (0, 0, 1), is 74 cm⁻¹, moving the atoms mostly perpendicular to c, with 58% of its kinetic energy on La, 15% on O (11% on O3), 15% on Co and 12% on Sr. A mode can be low because its atoms are heavy, so these shares needn't show which atom is held most loosely.", "A separate calculation of its harmonic spectrum, by frozen waves, found no imaginary mode at its own wavevectors.", "The remaining notes are on the crystal's structure and ground state.", "The crystal lies 6 meV per atom above another structure of this formula, one from our own calculations in space group C2/m."]}, "run_times": {"this_property": ["Drawing of randomly displaced supercells: 2 s on 4 vCPUs (AMD EPYC).", "r²SCAN+U single point, 142 runs: from 9 s (21 atoms, 18 k-points) to 33 s (35 atoms, 15 k-points) on 4 vCPUs (AMD EPYC), summing to 45 min.", "r²SCAN+U single point, 10 runs: from 7 s (35 atoms, 20 k-points) to 18 s (35 atoms, 36 k-points) on 16 vCPUs (AMD EPYC), summing to 2.0 min.", "r²SCAN+U DFPT permittivity and Born charges with their ground state (7 atoms, 147 k-points, further k-points of its own for the field's response): 41 s on 4 vCPUs (AMD EPYC).", "phono3py and FourPhonon, phonon Boltzmann transport with three-phonon scattering and randomly sampled four-phonon processes, after a fit of force constants to given forces (7 atoms, 1,690 three-phonon q-points): 4.5 min on 16 vCPUs (AMD EPYC).", "Together these used 4.8 vCPU-hours."]}}